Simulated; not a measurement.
{"formula": "Rb2Cu3PdF12", "space_group": "R-3m", "property": "a calculation that gave no result", "of": {"calculation": "magnetocrystalline anisotropy", "settings": {"functional": "r2SCAN", "self-consistent": false}}, "method": {"name": "magnetocrystalline anisotropy, for the crystal as relaxed in r²SCAN+U (U = 3 eV on Cu)", "program": "dft"}, "notes": ["The remaining notes are on the crystal's structure and ground state.", "In our tests on five chlorides and bromides, the gap in r²SCAN with a U was up to 1.5 eV too narrow. We have tested no fluoride, whose gap may be several eV too narrow.", "r²SCAN+U can choose the wrong magnetic order, or give one to a crystal that really has none.", "Where Cu is beyond divalent, the gap and the moments can be false: r²SCAN with a U gave both to LaCuO₃, whose films are paramagnetic metals (Wang et al., arXiv:2504.07369, 2025)."], "caution": "The crystal's structure or ground state is in some doubt; see the notes after the results.", "structure": {"cell": {"a": 6.995, "c": 19.756}, "sites": [["Rb", "6c", 0, 0, 0.3926], ["Cu", "9d", 0.5, 0, 0.5], ["Pd", "3a", 0, 0, 0], ["F", "18h", 0.1325, 0.8675, 0.1891], ["F", "18h", 0.1321, 0.8679, 0.9463]], "relaxed_in": "r²SCAN+U (U = 3 eV on Cu)", "starting_structure": "a calculated one from the Alexandria database"}, "ground_state": {"method": "r²SCAN+U", "program": "dft", "energy_above_hull_meV_per_atom": 17, "magnetic_order": "antiferromagnetic"}, "notes_on_the_results": {"notes": ["The anisotropy is not settled, since second variation couldn't be solved, and self-consistent runs alone aren't made for an order of so low a symmetry. The finest k-mesh has 18 points, with a smearing of 0.05 eV.", "The remaining notes are on the crystal's structure and ground state.", "In its magnetic order, a distortion shifts atoms by up to 0.03 Å, which is averaged out in the structure that is given."]}, "run_times": {"this_calculation": ["r²SCAN single point with force-theorem magnetic anisotropy, stopped by an error (36 atoms, 18 k-points, spin-polarised): 4.0 min on 16 vCPUs (Intel Xeon).", "r²SCAN single point (36 atoms, 18 k-points, spin-polarised): 18 s on 16 vCPUs (AMD EPYC).", "pymatgen, Ewald sums of magnetic dipoles: 1 s on 4 vCPUs (AMD EPYC).", "Together these used 70 vCPU-minutes."]}}